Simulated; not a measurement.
{"formula": "Rb2CuVCl6", "space_group": "P-3m1", "property": "band gap", "method": {"name": "HSE06, without phonons or spin–orbit coupling", "program": "dft", "known_error": "In our tests on 44 magnetic insulators of 3d metals, HSE06 missed the measured gap, mostly an edge of absorption, by 0.7 eV on average, and was usually too wide."}, "notes": ["The least direct gap is taken within one spin.", "HSE06 can hold up moments and open a false gap in a compound that is really a metal, as many with one d electron or a mixed valence are.", "The remaining notes are on the crystal's structure and ground state.", "r²SCAN binds monovalent Cu in halides too weakly against divalent Cu and the metal, by 0.3 to 0.5 eV for each Cu atom in our tests against measurement. So it makes the real CuCl, CuBr and CuI unstable, and halides with less Cu too stable.", "r²SCAN+U+rVV10 can choose the wrong magnetic order, or give one to a crystal that really has none."], "caution": "The crystal's structure or ground state is in some doubt; see the notes after the results.", "values": {"band_gap_eV": 1.64, "gap_type": "indirect", "valence_top_at": "M", "conduction_bottom_at": "A", "least_direct_gap_eV": 1.71, "least_direct_gap_at": "A", "sizes_of_the_largest_moments_within_atomic_spheres_μB": {"V": 1.77}}, "structure": {"cell": {"a": 6.963, "c": 5.793}, "sites": [["Rb", "2d", "1/3", "2/3", 0.2446], ["Cu", "1a", 0, 0, 0], ["V", "1b", 0, 0, 0.5], ["Cl", "6i", 0.1635, 0.8365, 0.7377]], "relaxed_in": "r²SCAN+U+rVV10 (U = 1 eV on V)", "starting_structure": "a calculated one, made by putting other elements into a structure from the Materials Project or the Crystallography Open Database and relaxing it with the learned potential PET-OMat"}, "ground_state": {"method": "r²SCAN+U+rVV10", "program": "dft", "energy_above_hull_meV_per_atom": 1, "band_gap_eV": 0.11, "magnetic_order": "ferromagnetic", "kind_of_order_is_decided_in_this_method": false}, "notes_on_the_results": {"notes": ["Both edges belong to the majority spin.", "The remaining notes are on the crystal's structure and ground state.", "The magnetic order is undecided, since the lowest states are too close to rank with confidence.", "The gap depends on the order: in r²SCAN+U+rVV10 and on the same k-points, another state, with opposed spins and no net moment, has a gap that is 0.09 eV wider."]}, "run_times": {"this_property": ["HSE06 single point with band energies, 2 runs (10 atoms, 36 k-points, spin-polarised): 31 s (bands at 2 k-points) and 41 s (bands at 4 k-points) on 16 vCPUs (Intel Xeon)."]}}